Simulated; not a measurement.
{"formula": "La2Ag3AuAl4", "space_group": "P-4m2", "property": "plasma frequency and Fermi velocity", "method": {"name": "r²SCAN", "program": "The DFT code and BoltzTraP2 26.3.1", "known_error": "In our tests on 28 metals, its plasma frequencies missed the measured ones by 13% in the median and were mostly too high, most of all in the magnets Fe and FeSn, at 1.7 and 2.6 times the measured."}, "notes": ["BoltzTraP2 interpolated the bands from 1560 irreducible k-points. The sums over the Fermi surface are at 300 K, without spin–orbit coupling. The plasma frequency is Drude's, unscreened. All electrons are taken to have one mean free path λ, which isn't calculated. Correlations that make electrons heavier are left out."], "values": {"plasma_frequency_eV": 4.68, "rms_fermi_velocity_1e5_m_per_s": 5.54, "resistivity_times_mean_free_path_1e-16_ohm_m2": 13.4, "lowest_plasma_frequency_eV": 3.73, "highest_plasma_frequency_eV": 5.09, "resistivity_times_mean_free_path_along_best_axis_1e-16_ohm_m2": 11.4, "resistivity_times_mean_free_path_along_worst_axis_1e-16_ohm_m2": 20.3}, "structure": {"cell": {"a": 4.449, "c": 10.713}, "sites": [["La", "2g", 0, 0.5, 0.2491], ["Ag", "1a", 0, 0, 0], ["Ag", "2g", 0, 0.5, 0.6307], ["Au", "1b", 0.5, 0.5, 0], ["Al", "1c", 0.5, 0.5, 0.5], ["Al", "1d", 0, 0, 0.5], ["Al", "2g", 0, 0.5, 0.8715]], "relaxed_in": "r²SCAN", "starting_structure": "a calculated one from the Alexandria database"}, "ground_state": {"method": "r²SCAN", "program": "dft", "energy_above_hull_meV_per_atom": 44, "magnetic_order": "none"}, "notes_on_the_results": {"notes": ["The plasma frequency is 5.09 eV in the ab plane and 3.73 along c, with a root mean square of 4.68. On their own k-mesh, these sums have 0.58 states per eV and atom at the Fermi level.", "The resistivity times λ is 11.4 × 10⁻¹⁶ Ω m² in the ab plane and 20.3 along c, with a harmonic mean of 13.4."]}, "run_times": {"this_property": ["r²SCAN single point with band energies (10 atoms, 200 k-points, bands at 50 k-points): 25 s on 4 vCPUs (AMD EPYC).", "r²SCAN single point with band energies, 9 runs (10 atoms, 200 k-points): from 11 s (bands at 105 k-points) to 42 s (bands at 780 k-points) on 16 vCPUs (AMD EPYC), summing to 4.1 min.", "BoltzTraP2, band interpolation and Boltzmann transport, 5 runs (10 atoms, 7 bands): from 6 s (50 irreducible k-points) to 25 s (1,560 irreducible k-points) on 4 vCPUs (AMD EPYC), summing to 53 s.", "Together these used 71 vCPU-minutes."]}}